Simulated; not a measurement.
{"material": "amorphous SiO₂/largely crystalline HfO₂ with an oxide layer of 75% Sc and 25% Mo", "family": "dipole layers between amorphous silica and largely crystalline hafnia", "design": {"dopant": "Sc", "codopant": "Mo", "share": 25}, "added_cations_1e14_per_cm2": {"Mo": 1.81, "Sc": 5.44}, "method": "Learned potentials made this structure. NEP89 quenched the two films, and PET-MAD relaxed them, and then, with every mass set to 25 u, melted the middle of the stack at 5000 K, held it at 3200 K for 4.5 ps, cooled it to 1400 K in 9 ps and then to 100 K, and relaxed it. r²SCAN at 500 eV (PAW, Γ point, dipole correction) then relaxed it for up to 12 steps, towards 0.12 eV/Å. Atoms tagged 0 stayed where the potentials put them, and those tagged 2 moved as one body. The undoped stacks' and crystalline oxides' values were calculated beforehand in the DFT code, with the same PAW files. A threshold shift is the vacuum step of a blank, which is the same stack with a layer of HfO₂, less this stack's.", "check_against_measurements": "This method missed its check: for six elements, differences between mean shifts were 0.32 V off, where 0.25 was allowed and predicting no change gives 0.44. That supports a large change's direction, and not its size. The other quantities are unchecked. No measured shift was compared for Mo. Measured with Sc alone, in other stacks: −0.05 V for a whole film of its oxide, with fixed charge taken out (Adachi et al., ECS Transactions 11(4), 157, 2007).", "limits": "There is no silicon channel, gate metal or fixed charge, and the layer was put at the interface by hand. The potentials have no explicit long-range electrostatics. PET-MAD's energies favour large dipoles more than r²SCAN's do, so it probably exaggerates differences between layers. The slab's free faces can set its gap. The melt's height is fixed by an assumed volume for each oxide, which the added thickness mostly repeats.", "note": "This is one small glass. Its step scatters from glass to glass by 0.6 to 1.2 V, depending on the layer, so only the mean of many is a prediction. A state's shares are as the DFT code divides it among the atoms, and another division would give other shares.", "zero_of_the_shifts": "The blank only adds HfO₂ to HfO₂, which should shift nothing, yet its vacuum step lies 0.26 ± 0.05 V from that of the stack with no layer, for an unknown cause. So the zero of these shifts is unsure by about that much, and those from the blank were mostly more negative than the measured ones. This layer's mean shift is negative from the blank and positive from the stack with no layer, so the calculation doesn't show which way it moves a threshold.", "threshold_shift_of_all_cells_V": {"mean": -0.052, "standard_error": 0.078, "cells": 125, "mean_from_the_stack_with_no_layer": 0.204}, "r2SCAN": {"vacuum_step_hafnia_less_silica_eV": -1.112, "slab_gap_eV": 2.805, "highest_filled_state_shares": {"O": 0.95, "Si": 0.0, "Hf": 0.03, "Sc": 0.02, "Mo": 0.0}, "lowest_empty_state_shares": {"O": 0.41, "Si": 0.01, "Hf": 0.0, "Sc": 0.04, "Mo": 0.54}, "threshold_shift_V": -0.718, "largest_force_left_eV_per_angstrom": 0.106, "dopants": {"Mo": {"effective_coordination_number": 4.2, "oxygen_bond_angstrom": 1.802, "share_of_its_oxygens_on_Si": 0.22, "share_of_its_oxygens_on_Hf": 0.33}, "Sc": {"effective_coordination_number": 5.05, "oxygen_bond_angstrom": 2.076, "share_of_its_oxygens_on_Si": 0.36, "share_of_its_oxygens_on_Hf": 0.5}}, "Si_O_Si_bridges": 42, "oxygens_on_one_Si": 12, "O_O_bonds": 0}, "structure_from_the_learned_potentials": {"cell_angstrom": [10.5, 10.5, 29.0], "elements": "O O Si O O Si O O O O Si Si O Si O O Si Si Si O Si O O O Si Si O O O O Si Si O O O O Si O O O O O Si O Si Si O Si O O O O Si O O O O O O O O Si O Si Si Si O O Si O O O O O Hf O O O O O O Hf Hf Hf Hf O Hf Hf O O O O O O O Hf O Hf O O O O O O Hf O Hf Hf O O Hf O Hf O O O O O Hf Hf Hf O O Hf O O O Hf O O O Hf Hf O O Hf O O O O Hf Hf O O O O Sc Sc O O Mo O O O Sc O Sc O Sc O O O Mo O O O Sc", "tags": "10011100110111100111001010010100011010000001010000110001011001111111010121122121211112211111222221211221122211222122111111112222111221221211222211111111111111111111111", "positions_angstrom": [[8.142, 7.976, 14.146], [4.109, 6.675, 7.385], [1.584, 4.051, 7.909], [9.216, 1.342, 10.813], [7.29, 6.916, 10.69], [1.973, 4.587, 11.112], [2.352, 7.379, 5.632], [8.678, 5.124, 7.526], [3.5, 1.634, 10.245], [8.686, 3.554, 9.639], [1.629, 8.667, 6.353], [8.057, 9.402, 13.386], [1.524, 9.072, 16.792], [1.178, 9.036, 9.44], [5.985, 8.828, 15.939], [1.655, 8.47, 7.979], [7.398, 9.168, 8.442], [1.146, 7.252, 11.927], [9.646, 3.234, 13.817], [4.465, 2.491, 12.422], [3.836, 0.393, 6.21], [2.869, 3.189, 7.441], [2.512, 0.814, 12.802], [0.127, 3.354, 7.744], [3.962, 6.65, 11.984], [7.943, 5.652, 6.162], [7.91, 9.407, 5.342], [10.34, 9.973, 9.551], [6.96, 10.434, 7.522], [0.715, 7.904, 10.505], [5.672, 6.67, 7.805], [6.789, 10.482, 5.901], [5.194, 10.15, 5.66], [2.462, 9.912, 9.804], [0.629, 7.762, 13.365], [5.534, 3.272, 6.567], [9.19, 10.256, 10.655], [0.074, 8.82, 5.865], [6.182, 8.06, 8.501], [6.534, 6.389, 6.474], [7.602, 4.289, 5.289], [2.514, 9.981, 5.958], [3.943, 3.288, 6.211], [5.042, 9.967, 10.049], [9.007, 8.393, 6.068], [3.018, 1.907, 11.768], [3.984, 0.674, 7.816], [2.973, 6.073, 6.379], [8.116, 2.613, 7.192], [3.692, 1.853, 5.457], [1.908, 3.1, 11.734], [1.821, 4.437, 9.503], [9.042, 3.619, 8.04], [3.614, 4.779, 5.557], [7.008, 1.477, 5.256], [4.819, 6.901, 10.591], [8.846, 6.849, 5.515], [0.902, 5.65, 11.712], [8.158, 0.051, 14.518], [8.65, 8.45, 7.666], [5.913, 5.393, 8.773], [3.802, 0.256, 9.417], [10.36, 1.833, 13.518], [8.551, 2.783, 11.074], [5.884, 3.313, 12.211], [6.15, 5.876, 10.336], [9.092, 9.564, 12.115], [5.946, 4.649, 11.345], [7.038, 2.917, 6.026], [7.787, 9.648, 9.938], [1.665, 5.462, 7.131], [9.147, 3.68, 12.29], [0.554, 5.894, 23.737], [1.79, 9.684, 19.423], [3.174, 0.638, 19.634], [8.194, 7.635, 21.728], [5.474, 0.639, 21.924], [1.821, 2.107, 19.29], [8.239, 2.383, 23.683], [4.207, 9.382, 20.131], [0.549, 2.394, 23.742], [7.649, 7.43, 15.99], [2.979, 7.762, 19.581], [0.189, 5.05, 16.346], [5.406, 5.866, 18.2], [0.547, 9.396, 23.744], [6.947, 4.134, 23.31], [7.876, 7.474, 19.767], [6.854, 9.451, 19.68], [3.818, 5.921, 19.949], [8.433, 3.12, 14.872], [4.216, 2.435, 20.06], [8.194, 4.132, 21.725], [8.239, 9.38, 23.689], [5.474, 4.139, 21.92], [1.696, 7.645, 23.314], [0.224, 0.642, 21.926], [5.742, 9.415, 17.949], [2.944, 7.65, 21.728], [9.496, 2.486, 20.005], [1.323, 4.169, 17.802], [8.194, 0.631, 21.73], [5.474, 7.642, 21.922], [5.006, 0.566, 14.443], [9.15, 0.2, 16.22], [0.222, 7.644, 21.928], [4.358, 2.39, 22.209], [6.945, 7.635, 23.313], [1.113, 6.728, 15.789], [6.607, 5.875, 19.858], [1.694, 0.644, 23.318], [8.244, 5.879, 23.683], [9.61, 2.389, 22.212], [7.01, 2.219, 19.596], [5.798, 2.388, 23.737], [2.99, 9.396, 23.688], [8.845, 5.823, 16.139], [9.854, 0.46, 18.33], [8.138, 4.105, 19.544], [0.261, 8.89, 18.437], [0.186, 2.422, 18.199], [5.72, 2.603, 16.21], [9.272, 8.738, 16.825], [8.139, 0.542, 19.508], [2.945, 4.142, 21.724], [2.995, 5.894, 23.678], [2.992, 2.397, 23.686], [9.612, 5.888, 22.211], [6.519, 9.435, 12.759], [0.245, 4.203, 14.586], [9.243, 3.827, 17.724], [9.608, 9.391, 22.215], [6.943, 0.634, 23.315], [9.384, 9.068, 19.992], [5.801, 5.888, 23.734], [4.362, 5.891, 22.206], [9.193, 5.903, 19.991], [0.224, 4.139, 21.926], [4.393, 7.74, 18.079], [0.191, 1.63, 16.307], [1.699, 4.142, 23.313], [4.357, 9.392, 22.213], [5.797, 9.387, 23.741], [2.945, 0.648, 21.731], [2.722, 7.652, 11.961], [1.207, 7.21, 18.864], [7.419, 4.236, 16.117], [5.451, 2.532, 18.355], [7.015, 2.395, 11.525], [6.0, 3.579, 13.828], [4.841, 2.268, 14.7], [7.409, 0.305, 17.507], [4.936, 7.168, 13.149], [4.541, 0.591, 18.08], [2.84, 4.021, 19.423], [7.027, 7.603, 17.96], [1.358, 1.225, 14.428], [3.145, 2.528, 15.005], [5.062, 8.894, 14.204], [4.232, 4.199, 18.05], [6.211, 5.919, 16.192], [6.753, 4.187, 18.045], [1.354, 8.424, 15.097], [3.393, 5.145, 11.752], [2.994, 8.762, 14.596], [0.318, 9.938, 14.802], [6.115, 8.594, 10.965]]}, "structure_after_r2SCAN": {"cell_angstrom": [10.5, 10.5, 29.0], "elements": "O O Si O O Si O O O O Si Si O Si O O Si Si Si O Si O O O Si Si O O O O Si Si O O O O Si O O O O O Si O Si Si O Si O O O O Si O O O O O O O O Si O Si Si Si O O Si O O O O O Hf O O O O O O Hf Hf Hf Hf O Hf Hf O O O O O O O Hf O Hf O O O O O O Hf O Hf Hf O O Hf O Hf O O O O O Hf Hf Hf O O Hf O O O Hf O O O Hf Hf O O Hf O O O O Hf Hf O O O O Sc Sc O O Mo O O O Sc O Sc O Sc O O O Mo O O O Sc", "tags": "10011100110111100111001010010100011010000001010000110001011001111111010121122121211112211111222221211221122211222122111111112222111221221211222211111111111111111111111", "positions_angstrom": [[8.244, 7.789, 13.956], [4.109, 6.675, 7.385], [1.584, 4.051, 7.909], [9.226, 1.298, 10.734], [7.311, 6.903, 10.67], [2.004, 4.515, 11.087], [2.352, 7.379, 5.632], [8.678, 5.124, 7.526], [3.61, 1.658, 10.202], [8.697, 3.558, 9.628], [1.629, 8.667, 6.353], [8.143, 9.253, 13.283], [1.73, 9.013, 16.597], [1.172, 9.045, 9.417], [6.172, 8.58, 15.815], [1.655, 8.47, 7.979], [7.398, 9.168, 8.442], [1.155, 7.17, 11.828], [9.844, 3.023, 13.702], [4.542, 2.483, 12.418], [3.836, 0.393, 6.21], [2.869, 3.189, 7.441], [2.683, 0.711, 12.698], [0.127, 3.354, 7.744], [3.978, 6.589, 11.892], [7.943, 5.652, 6.162], [7.91, 9.407, 5.342], [10.314, 9.941, 9.467], [6.96, 10.434, 7.522], [0.711, 7.884, 10.448], [5.672, 6.67, 7.805], [6.789, 10.482, 5.901], [5.194, 10.15, 5.66], [2.409, 9.988, 9.786], [0.65, 7.613, 13.281], [5.534, 3.272, 6.567], [9.197, 10.215, 10.599], [0.074, 8.82, 5.865], [6.182, 8.06, 8.501], [6.534, 6.389, 6.474], [7.602, 4.289, 5.289], [2.514, 9.981, 5.958], [3.943, 3.288, 6.211], [4.997, 9.909, 10.033], [9.007, 8.393, 6.068], [3.106, 1.871, 11.717], [3.984, 0.674, 7.816], [2.973, 6.073, 6.379], [8.116, 2.613, 7.192], [3.692, 1.853, 5.457], [1.97, 3.032, 11.713], [1.85, 4.388, 9.487], [9.042, 3.619, 8.04], [3.614, 4.779, 5.557], [7.008, 1.477, 5.256], [4.823, 6.847, 10.504], [8.846, 6.849, 5.515], [0.91, 5.574, 11.628], [8.266, -0.125, 14.426], [8.65, 8.45, 7.666], [5.913, 5.393, 8.773], [3.799, 0.249, 9.401], [10.547, 1.642, 13.317], [8.604, 2.742, 11.034], [5.972, 3.309, 12.204], [6.184, 5.856, 10.321], [9.18, 9.483, 12.029], [5.994, 4.652, 11.358], [7.038, 2.917, 6.026], [7.766, 9.64, 9.933], [1.665, 5.462, 7.131], [9.285, 3.579, 12.236], [0.883, 5.525, 23.469], [2.086, 9.291, 19.255], [3.456, 0.288, 19.371], [8.523, 7.266, 21.46], [5.803, 0.271, 21.656], [2.133, 1.746, 19.007], [8.567, 2.015, 23.415], [4.555, 9.02, 19.813], [0.878, 2.025, 23.474], [7.834, 7.152, 15.79], [3.245, 7.398, 19.321], [0.353, 4.804, 16.257], [5.672, 5.523, 17.972], [0.876, 9.028, 23.476], [7.275, 3.766, 23.042], [8.198, 7.12, 19.514], [7.179, 9.091, 19.511], [4.135, 5.565, 19.688], [8.631, 2.828, 14.729], [4.524, 2.06, 19.806], [8.523, 3.764, 21.457], [8.567, 9.012, 23.421], [5.802, 3.771, 21.652], [2.025, 7.276, 23.046], [0.552, 0.273, 21.658], [5.959, 9.064, 17.857], [3.273, 7.282, 21.46], [9.796, 2.125, 19.77], [1.623, 3.87, 17.607], [8.523, 0.263, 21.462], [5.802, 7.274, 21.654], [5.013, 0.356, 14.281], [9.365, -0.082, 16.055], [0.55, 7.276, 21.66], [4.687, 2.022, 21.941], [7.274, 7.267, 23.045], [1.253, 6.55, 15.688], [6.941, 5.495, 19.608], [2.023, 0.276, 23.05], [8.572, 5.51, 23.415], [9.938, 2.02, 21.944], [7.315, 1.918, 19.37], [6.126, 2.019, 23.469], [3.318, 9.027, 23.42], [8.972, 5.506, 15.919], [10.138, 0.139, 18.11], [8.406, 3.787, 19.276], [0.552, 8.569, 18.208], [0.47, 2.13, 18.0], [5.9, 2.286, 15.984], [9.498, 8.415, 16.622], [8.436, 0.213, 19.285], [3.274, 3.774, 21.456], [3.324, 5.526, 23.41], [3.321, 2.029, 23.418], [9.94, 5.52, 21.943], [6.6, 9.333, 12.694], [0.442, 3.972, 14.495], [9.606, 3.606, 17.603], [9.936, 9.023, 21.947], [7.272, 0.266, 23.047], [9.698, 8.73, 19.758], [6.13, 5.52, 23.466], [4.69, 5.523, 21.938], [9.524, 5.57, 19.736], [0.552, 3.771, 21.658], [4.616, 7.373, 17.824], [0.368, 1.401, 16.104], [2.028, 3.774, 23.044], [4.686, 9.023, 21.945], [6.125, 9.019, 23.473], [3.273, 0.28, 21.463], [2.73, 7.571, 11.84], [1.493, 6.864, 18.541], [7.421, 3.981, 15.719], [5.765, 2.167, 18.113], [7.067, 2.382, 11.487], [6.128, 3.495, 13.818], [4.891, 2.054, 14.549], [7.634, 0.002, 17.364], [5.002, 7.086, 13.011], [4.799, 0.263, 17.826], [3.135, 3.664, 19.162], [7.238, 7.262, 17.763], [1.48, 1.005, 14.319], [3.241, 2.334, 15.0], [5.178, 8.734, 14.158], [4.534, 3.834, 17.806], [6.331, 5.695, 15.937], [7.048, 3.864, 17.723], [1.457, 8.211, 14.961], [3.421, 5.079, 11.706], [3.083, 8.516, 14.413], [0.418, 9.74, 14.629], [6.09, 8.548, 10.933]]}, "run_times": ["melt and quench of 2 cells with the learned potential PET-MAD, 64 runs (167 atoms): 2,486 to 5,265 s each on 4 vCPUs (AMD EPYC, Intel Xeon).", "r²SCAN relaxation, 127 runs (167 atoms): 100 to 968 s each on 16 vCPUs (AMD EPYC, Intel Xeon).", "HSE06 single point, 4 runs (167 atoms): 435 to 449 s each on 16 vCPUs (AMD EPYC)."]}